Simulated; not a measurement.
{"material": "amorphous As₂₀Sb₂₀Se₆₀", "nominal_atomic_percent": {"As": 20.0, "Sb": 20.0, "Se": 60.0}, "how_its_cells_were_made": "A learned potential (a NEP) cooled 6 melts of about 100 atoms (starting temperature 1200 K) at 0.7 K/ps, under 0.3 GPa, and another, PET-MAD, annealed them. VASP, in r²SCAN+rVV10 without spin, then relaxed each glass's atoms and volume at 0 K. The melts were cooled under a load, which was chosen to bring six trial glasses near their measured densities. So fast a quench leaves more disorder than a real glass has, and the composition may really crystallise or unmix.", "cell": "Number 5 of 6. One cell's values scatter about the glass's.", "atoms_in_the_cell": {"As": 20, "Sb": 20, "Se": 60}, "structure": {"method": "A learned potential's quench, last relaxed in r²SCAN+rVV10 by our DFT code.", "cubic_cell_side_angstrom": 14.278, "positions_angstrom": {"As": [[12.96, 3.56, 7.73], [13.92, 13.69, 0.58], [12.22, 8.93, 12.54], [2.08, 13.7, 9.01], [13.2, 3.41, 13.0], [3.84, 6.49, 9.26], [9.17, 5.37, 2.93], [6.29, 3.77, 3.73], [6.64, 6.92, 1.01], [11.02, 10.72, 9.35], [12.39, 14.05, 8.46], [2.79, 10.79, 10.58], [5.52, 12.27, 11.92], [0.36, 2.55, 9.49], [0.13, 13.57, 4.36], [3.13, 13.96, 2.41], [2.39, 13.43, 12.86], [0.31, 9.08, 3.72], [3.72, 3.68, 1.58], [10.69, 12.33, 2.93]], "Sb": [[5.36, 0.95, 6.3], [7.18, 10.85, 7.62], [1.05, 8.47, 7.76], [8.47, 13.49, 13.09], [4.75, 6.65, 5.54], [10.09, 6.85, 9.58], [3.55, 9.21, 1.32], [10.66, 2.54, 1.22], [3.45, 5.73, 12.61], [3.59, 11.47, 5.74], [9.82, 2.96, 11.3], [11.2, 2.28, 4.77], [9.05, 0.66, 7.43], [7.56, 4.04, 7.75], [8.99, 9.53, 4.5], [0.65, 5.88, 1.24], [11.74, 7.32, 6.01], [8.45, 9.21, 12.39], [11.83, 9.37, 0.95], [7.12, 2.54, 0.06]], "Se": [[11.37, 5.87, 3.78], [12.42, 4.81, 0.5], [8.96, 7.34, 1.63], [3.47, 4.4, 10.22], [2.8, 0.65, 10.97], [9.59, 10.84, 6.69], [4.22, 13.2, 8.01], [13.07, 5.93, 7.95], [12.01, 4.45, 11.12], [4.26, 4.12, 5.02], [7.24, 13.29, 6.27], [10.77, 14.14, 5.66], [4.73, 1.54, 2.21], [1.92, 0.88, 4.09], [11.62, 1.44, 13.36], [6.48, 12.16, 14.14], [5.99, 6.33, 7.87], [5.97, 2.12, 8.56], [8.61, 0.71, 1.34], [3.24, 9.78, 8.43], [6.07, 9.08, 1.96], [2.79, 9.19, 3.84], [12.15, 8.62, 9.08], [7.46, 5.73, 4.64], [0.57, 12.23, 2.4], [1.06, 12.05, 6.02], [8.0, 4.72, 10.24], [11.08, 10.92, 11.83], [1.52, 1.41, 7.73], [7.63, 12.17, 10.79], [11.67, 10.42, 4.02], [0.12, 9.05, 1.22], [7.48, 2.05, 4.88], [4.68, 9.97, 11.8], [1.07, 7.43, 10.16], [3.97, 3.33, 13.45], [10.24, 13.77, 9.5], [4.77, 12.77, 3.81], [9.36, 6.77, 7.02], [10.35, 7.39, 12.63], [10.69, 3.0, 7.89], [3.42, 6.63, 1.25], [0.94, 9.44, 11.37], [13.1, 11.76, 8.72], [1.55, 0.92, 14.27], [2.49, 6.27, 7.18], [8.21, 8.66, 9.86], [13.34, 0.83, 10.46], [11.41, 11.91, 0.59], [13.61, 2.9, 5.54], [6.7, 7.23, 12.93], [9.02, 4.18, 13.5], [7.0, 1.17, 12.15], [1.38, 3.44, 1.95], [0.85, 5.7, 12.89], [0.14, 6.86, 4.48], [0.18, 12.39, 12.84], [6.33, 9.61, 5.54], [12.44, 1.27, 2.71], [8.43, 11.48, 2.87]]}}, "density": {"method": "The volume that VASP's r²SCAN+rVV10 gave after the learned potential's quench.", "known_error": "It was about 4% under the measured density in 32 chalcogenide glasses and films.", "g_per_cm3": 4.95}, "thermal_conductivity": {"method": "Calculated by the harmonic theory of Allen and Feldman, in r²SCAN+rVV10 without spin, by our plane-wave PAW DFT code. That relaxed the cell's atoms again at its volume, to 0.003 eV/Å, and found its force constants by perturbation theory, at 300 eV and Γ. They were interpolated to 4×4×4 wavevectors, with the long-ranged forces of the Born charges. A mode's diffusivity sums its couplings to the others by the heat flux, and we gave that sum's delta function a Gaussian's standard deviation of 0.36 meV, which is four spacings of the lower half of the modes. The modes have Bose–Einstein statistics, and the structure is frozen at every temperature. Anharmonicity, the long free paths of sound waves, any electrons' heat and a film's interfaces are left out.", "known_error": "It usually reads low, and it failed its check on changes. For about 35 chalcogenide glasses and films at room temperature, it gave a median of about 0.75 of the measured value, and 0.6 to 1.15 for eight in ten. Most bulk selenides read about 0.7, as did Ge₂Sb₂Te₅, the best-measured film, while one laboratory's films and two Te-rich glasses mostly read high. It followed the changes among bulk Ge–Ga–Se glasses, but among like tellurides it did worse than assuming none. Other temperatures are unchecked, and many such glasses soften or crystallise below 600 K.", "cautions": ["Some of these results are doubtful; see the notes after them."], "at_300_k_w_per_m_k": 0.179, "along_x_y_and_z_at_300_k_w_per_m_k": [0.188, 0.16, 0.19], "by_temperature_w_per_m_k": {"100 K": 0.161, "150 K": 0.171, "200 K": 0.176, "250 K": 0.178, "300 K": 0.179, "400 K": 0.181, "500 K": 0.181, "600 K": 0.182}, "notes_on_the_results": {"cautions": ["In this cell, some interpolated modes away from Γ are imaginary, and are left out."]}}, "dielectric_response": {"method": "Perturbation theory in r²SCAN+rVV10 by our DFT code, on one shifted k-point, with the ions' part from the harmonic modes at Γ. One soft mode can dominate that part in a cell.", "known_error": "These weren't checked against measurements, and defect levels in a quenched cell's gap can inflate them. In 99 chalcogenide cells the electronic constant was a median 6% above that of a method in VASP, and the static one 9%. In this cell, the program warned that the k-points may be too few for this response.", "electronic_dielectric_constant": 11.0, "static_dielectric_constant": 25.0, "mean_born_charges_e": {"As": 2.08, "Sb": 3.42, "Se": -1.83}}, "run_times": ["r²SCAN+rVV10 relaxation, perturbation theory with a field and Allen–Feldman sums in our DFT code (100 atoms): 1,187 s on 16 vCPUs (AMD EPYC)."]}